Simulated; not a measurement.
{"formula": "Ra2PoSe2", "space_group": "I4/mmm", "property": "Bader charges", "method": {"name": "r²SCAN+rVV10, with Bader's analysis of the density", "program": "our DFT code", "known_error": "In our tests on over 100 crystals, our DFT code's and VASP's mean charges of an element differed by 0.01 e in the median, and by about 0.3 e at most, in perchlorates, where our DFT code's match a calculation with all the electrons."}, "notes": ["A Bader charge is not an oxidation state: in a salt it's usually smaller, and in an alloy it also counts how the atoms share the space.", "Our own script averages the atoms' charges, and gives any maximum of the density on a bond between two like atoms of a non-metal or metalloid to those atoms.", "The values leave out spin–orbit coupling.", "The remaining notes are on the crystal's structure and ground state.", "Nearly all the compounds of Po and Ra from which the hull is built are copies of like elements' compounds, so a missing competing phase is likelier than usual.", "Without spin–orbit coupling, the gap in r²SCAN+rVV10 of a compound of Pb, Bi or Po can be far wider than the real one, as it is in PbTe and Bi₂Te₃.", "With spin–orbit coupling a gap in r²SCAN+rVV10 is usually too narrow, so it needn't be nearer the real one than the gap without."], "structure": {"cell": {"a": 4.686, "c": 17.106}, "sites": [["Ra", "4e", 0, 0, 0.3648], ["Po", "2a", 0, 0, 0], ["Se", "4e", 0, 0, 0.1707]], "relaxed_in": "r²SCAN+rVV10", "starting_structure": "a guess, made by putting other elements into another crystal's structure, with its cell estimated from like compounds, by learned potentials and a fit to DFT's volumes"}, "values": {"mean_charges_e": {"Ra": 1.46, "Po": -0.47, "Se": -1.23}, "mean_basin_volumes_Å3": {"Ra": 32.6, "Po": 47.8, "Se": 37.5}}, "ground_state": {"method": "r²SCAN+rVV10", "program": "our DFT code", "energy_above_hull_meV_per_atom": 31, "magnetic_order": "none"}, "run_times": {"this_property": ["Our DFT code, r²SCAN+rVV10 single point with Bader charges (5 atoms, 243 k-points): 10 s on 4 vCPUs (AMD EPYC)."]}}